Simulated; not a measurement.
{"formula": "K4AgBr6", "space_group": "P4/mnc", "property": "Bader charges", "method": {"name": "r²SCAN+rVV10, with Bader's analysis of the density", "program": "our DFT code", "known_error": "In our tests on over 100 crystals, our DFT code's and VASP's mean charges of an element differed by 0.01 e in the median, and by about 0.3 e at most, in perchlorates, where our DFT code's match a calculation with all the electrons."}, "notes": ["Sites are numbered by element in the order of the structure's list, and are given only where an element's atoms differ by 0.05 e or more.", "A Bader charge is not an oxidation state: in a salt it's usually smaller, and in an alloy it also counts how the atoms share the space.", "Our own script averages the atoms' charges, and gives any maximum of the density on a bond between two like atoms of a non-metal or metalloid to those atoms.", "The remaining notes are on the crystal's structure and ground state.", "r²SCAN+rVV10 can choose the wrong magnetic order, or give one to a crystal that really has none."], "caution": "The crystal's structure or ground state is in some doubt; see the notes after the results.", "structure": {"cell": {"a": 8.781, "c": 8.586}, "sites": [["K", "8g", 0.157, 0.657, 0.25], ["Ag", "2a", 0, 0, 0], ["Br", "4e", 0, 0, 0.303], ["Br", "8h", 0.1161, 0.3129, 0]], "relaxed_in": "r²SCAN+rVV10", "starting_structure": "a calculated one from the Alexandria database"}, "values": {"mean_charges_e": {"K": 0.84, "Ag": 0.61, "Br": -0.66}, "charges_of_unlike_sites_e": {"Br1": -0.54, "Br2": -0.72}, "mean_basin_volumes_Å3": {"K": 21.0, "Ag": 18.5, "Br": 38.1}}, "ground_state": {"method": "r²SCAN+rVV10", "program": "our DFT code", "energy_above_hull_meV_per_atom": 17, "magnetic_order": "antiferromagnetic"}, "notes_on_the_results": {"notes": ["The remaining notes are on the crystal's structure and ground state.", "In r²SCAN+rVV10, a gap as narrow as this crystal's is often half the real one, or less."]}, "run_times": {"this_property": ["Our DFT code, r²SCAN+rVV10 single point with Bader charges (44 atoms, 64 k-points, spin-polarised): 5.1 min on 16 vCPUs (Intel Xeon)."]}}